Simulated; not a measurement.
{"formula": "BiMnO3", "space_group": "C2/c", "property": "relaxed structure and ground state", "method": {"name": "B3LYP", "program": "dft", "in_general": "The crystal is relaxed with density functional theory in a plane-wave PAW code, using B3LYP, a hybrid functional that was fitted to molecules, with a fifth of exact exchange, with spin. DFT starts from a learned potential's guess (PET-MAD or PET-OMat) where that lies near the starting structure, and from the starting structure too where the guess goes far. A few collinear magnetic orders are tried wherever a moment survives, and the relaxation keeps the starting symmetry unless such an order lowers it. All this is at 0 K, for perfectly ordered crystals, without zero-point energy, spin–orbit coupling, a Hubbard U or long-range dispersion forces. Here r²SCAN relaxes each crystal first and searches its magnetic orders. B3LYP then relaxes it again on a coarser k-mesh, and its energy is corrected to the usual mesh by the change that r²SCAN shows between the two. In HSE06, where we tested it, that leaves an error of about 2 meV per atom in an insulator, and up to 20 in a metal. Where both functionals give a crystal no moments and a gap of over 0.15 eV, and r²SCAN shows that the coarser mesh displaces its structure, that is corrected in the same way.", "caveats": ["Spin–orbit coupling, which is left out, may narrow this gap. In our tests on 266 insulators with bismuth, pooled over methods from PBE and r²SCAN to hybrids and G₀W₀, it took 0.45 eV off the gap in the median, and up to 1.7."]}, "structure": {"cell": {"a": 9.753, "b": 5.763, "c": 10.039, "beta": 111.96}, "sites": [["Bi", "8f", 0.1405, 0.2143, 0.6243], ["Mn", "4c", 0.25, 0.25, 0], ["Mn", "4e", 0, 0.1973, 0.25], ["O", "8f", 0.105, 0.1622, 0.0784], ["O", "8f", 0.1422, 0.41, 0.3674], ["O", "8f", 0.1485, 0.0557, 0.8334]], "relaxed_in": "B3LYP", "starting_structure": "a calculated one from the Materials Project", "before_relaxation": {"space_group": "C2/c", "cell": {"a": 9.709, "b": 5.7, "c": 10, "beta": 110.85}, "sites": [["Bi", "8f", 0.137, 0.2177, 0.6236], ["Mn", "4c", 0.25, 0.25, 0], ["Mn", "4e", 0, 0.213, 0.25], ["O", "8f", 0.096, 0.1747, 0.079], ["O", "8f", 0.1464, 0.4334, 0.3716], ["O", "8f", 0.1494, 0.0433, 0.8344]]}}, "values": {"volume_Å3_per_atom": 13.08, "density_g_per_cm3": 7.92, "formation_energy_eV_per_atom": -1.572, "band_gap_eV": 2.56, "least_direct_gap_eV": 2.67, "magnetic_order": "ferromagnetic", "net_spin_moment_μB_per_formula_unit": 4.0, "largest_atomic_spin_moment_μB": 3.32}, "notes_on_the_results": {"notes": ["Relaxed BiMnO₃: space group C2/c, 20 atoms in the primitive cell, 13.08 Å³ per atom, 7.92 g/cm³", "Neighbours: Bi has 6 O at 2.21 to 2.82 Å [2 more O at 3.14 to 3.17 Å]. Mn1 has 6 O (2 at 1.93, 2 at 1.95 and 2 at 2.38 Å) [MnO₆ octahedron, uneven bonds, angles 78 to 102°]. Mn2 has 6 O (2 at 1.90, 2 at 2.00 and 2 at 2.32 Å) [MnO₆ octahedron, uneven bonds, angles 78 to 99°]. O1 has 2 Mn at 1.93 and 2.32 Å and 2 Bi at 2.22 and 2.51 Å. O2 has 2 Mn at 1.90 and 2.38 Å and 2 Bi at 2.21 and 2.82 Å. O3 has 2 Mn at 1.95 and 2.00 Å (146° apart) and 2 Bi at 2.26 and 2.76 Å. The shortest Bi–Mn distance is 3.22 Å, Mn–Mn 3.78 Å and Bi–Bi 3.84 Å.", "Formation energy: −1.572 eV per atom, from rhombohedral Bi (space group R-3m), antiferromagnetic δ-Mn (space group Im-3m, not its usual form) and O₂ molecules.", "Magnetism: ferromagnetic, with a net moment of 4.00 μB per formula unit (μ₀M = 0.713 T). The pairs that O bridges at over 140° are Mn–O–Mn at 3.78 to 4.22 Å (146 to 161°). The moments within atomic spheres, whose radii are about 0.4 of each atom's shortest bond and so grow with it, are Mn1 3.32, Mn2 3.28, O1 0.05, O2 0.06 μB. r²SCAN searched the magnetic orders from ten collinear starts, and its best with opposed spins was then relaxed in B3LYP too. In B3LYP that lies 3.9 meV per Mn above parallel spins. In r²SCAN itself, the best order with opposed spins lies 55 meV per Mn above parallel spins. The parallel state has little or no gap there.", "r²SCAN had relaxed the crystal to 12.19 Å³ per atom.", "The first relaxation, in r²SCAN, ended with no gap, so B3LYP was also started from the starting structure. That start ended lower in at least one magnetic order, so its result is given. The two starts' lowest states lie within 4 meV per atom, which on these k-meshes leaves that choice unsure. Each of the two orders that are compared is the lowest, or nearly so, that either start reached.", "Band gap (B3LYP): 2.56 eV, indirect, from a point near k = (0, 0.27, 0) to the zone-boundary point k = (0.5, 0.5, −0.5). Both edges belong to the majority spin. The least direct gap within one spin is 2.67 eV, at a point near k = (0, 0.4, 0). Spin–orbit coupling, which is left out, may narrow this gap. In our tests on 266 insulators with bismuth, pooled over methods from PBE and r²SCAN to hybrids and G₀W₀, it took 0.45 eV off the gap in the median, and up to 1.7. On this structure r²SCAN's gap is 0.73 eV, and its least direct gap within one spin is 0.78 eV. Here k is in the reciprocal axes of the conventional cell."]}, "run_times": {"this_calculation": ["r²SCAN single point, 4 runs (20 atoms, spin-polarised): from 13 s (24 k-points) to 28 s (32 k-points) on 4 vCPUs, summing to 91 s.", "r²SCAN single point, 42 runs (spin-polarised): from 5 s (20 atoms, 63 k-points, light settings) to 91 s (40 atoms, 180 k-points) on 16 vCPUs, summing to 17 min.", "r²SCAN relaxation, 6 runs (spin-polarised): from 21 s (20 atoms, 192 k-points, 5 steps) to 57 s (40 atoms, 48 k-points, 9 steps) on 16 vCPUs, summing to 3.6 min.", "r²SCAN+U single point, 16 runs (20 atoms, spin-polarised): from 11 s (24 k-points, light settings) to 29 s (32 k-points) on 4 vCPUs (Intel Xeon), summing to 5.1 min.", "r²SCAN+U single point, 25 runs (spin-polarised): from 5 s (20 atoms, 64 k-points, light settings) to 34 s (40 atoms, 80 k-points) on 16 vCPUs, summing to 6.9 min.", "r²SCAN+U search for the lowest filling of the orbitals, 4 runs (20 atoms, 15 k-points, spin-polarised, light settings): 16 s to 1.8 min each on 4 vCPUs (Intel Xeon), summing to 3.0 min.", "B3LYP single point, 3 runs (20 atoms, spin-polarised): from 35 s (24 k-points) to 2.3 min (30 k-points) on 16 vCPUs, summing to 3.8 min.", "B3LYP single point, 2 runs (40 atoms, spin-polarised): 90 s (16 k-points) and 1.9 min (12 k-points) on 32 vCPUs (AMD EPYC).", "PBEsol+U single point, 12 runs (spin-polarised): from 8 s (20 atoms, 15 k-points) to 59 s (40 atoms, 8 k-points) on 4 vCPUs (Intel Xeon), summing to 3.6 min.", "PBEsol+U search for the lowest filling of the orbitals, 4 runs (spin-polarised, light settings): from 26 s (20 atoms, 15 k-points) to 2.5 min (40 atoms, 8 k-points) on 4 vCPUs (Intel Xeon), summing to 5.3 min.", "B3LYP single point, 2 runs (20 atoms, spin-polarised): 3.0 min (32 k-points) and 35 min (24 k-points) on 16 vCPUs.", "B3LYP single point, 2 runs (40 atoms, spin-polarised): 4.6 min (16 k-points) and 8.8 min (12 k-points) on 32 vCPUs.", "B3LYP relaxation, 2 runs (40 atoms, spin-polarised, 8 steps): 2.6 min (16 k-points) and 2.9 min (12 k-points) on 32 vCPUs (AMD EPYC).", "B3LYP relaxation, 2 runs (20 atoms, spin-polarised): 3.8 min (24 k-points, 10 steps) and 4.2 min (32 k-points, 9 steps) on 16 vCPUs.", "r²SCAN single point with band energies (20 atoms, 375 k-points, bands at 163 k-points, spin-polarised): 49 s on 16 vCPUs (Intel Xeon).", "r²SCAN single point with band energies, 2 runs (20 atoms, 375 k-points, spin-polarised): 1.9 min (bands at 30 k-points) and 3.1 min (bands at 32 k-points) on 4 vCPUs (Intel Xeon).", "B3LYP single point with band energies (20 atoms, 30 k-points, bands at 4 k-points, spin-polarised): 2.0 min on 16 vCPUs (Intel Xeon).", "Together these used 35 vCPU-hours."]}}